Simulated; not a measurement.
{"formula": "V2CoGa", "space_group": "P4/mmm", "property": "magnetic ground state among collinear orders", "method": {"name": "r²SCAN", "program": "dft", "known_error": "On metals of V to Ni other than oxides and halides in our tests, it told rightly whether a magnet has a net moment or is an antiferromagnet in 82 of 96, made strong magnets' net moments 14% too large on average, and gave moments to 13 of 22 that have no magnetic order. Its competing phases and elements may have used any of our builds. Put on one zero, their energies agreed within 0.13 meV per atom in nine of ten, but about one magnetic run in fifty ended in another state."}, "notes": ["The moments are spins alone, and a site's is that within a sphere whose radius is about 0.4 of its atom's shortest bond.", "r²SCAN puts the magnetic metals Cr, Fe and Co too low in energy beside many of their compounds, so one that has been made can seem unstable, most of all where that element is among its competing phases.", "Plain r²SCAN's moments in the antiferromagnetic metals that we tested were about right where the measured ones are large, but 1 to 2 μB too high where those are about 2 μB or less. Plain r²SCAN also gives moments, small or large, to many metals that have no magnetic order."], "caution": "Some of these results are doubtful; see the notes after them.", "structure": {"cell": {"a": 3.62, "c": 3.885}, "sites": [["V", "2e", 0, 0.5, 0.5], ["Co", "1a", 0, 0, 0], ["Ga", "1c", 0.5, 0.5, 0]], "relaxed_in": "r²SCAN", "starting_structure": "a calculated one from the Alexandria database"}, "values": {"magnetic_order": "antiferromagnetic", "kind_of_order_is_decided_in_this_method": true, "net_moment_μB_per_formula_unit": 0.0, "site_moments_μB": {"Co": [1.61, -1.61]}, "list_of_orders": [{"order": "the ground state's order (spins opposed in all of the Co–Co pairs at 3.61 Å and all at 3.90 Å)", "energy_meV_per_magnetic_atom": -85}, {"order": "spins opposed in all of the V–V pairs at 2.56 Å, none at 3.61 Å, none of the Co–Co pairs at 3.61 Å and all at 3.90 Å (0.6 μB on V)", "energy_meV_per_magnetic_atom": -17.4}, {"order": "spins opposed in all of the Co–Co pairs at 3.61 Å and none at 3.90 Å", "energy_meV_per_magnetic_atom": -14.6}, {"order": "parallel spins (0.2 μB on V)", "energy_meV_per_magnetic_atom": 0}]}, "ground_state": {"method": "r²SCAN", "program": "dft", "energy_above_hull_meV_per_atom": 67}, "notes_on_the_results": {"notes": ["By their coarse meshes of k-points, the list's energies can be several meV off.", "Spins are opposed in all of the Co–Co pairs at 3.62 Å and in all at 3.88 Å. The spins form alternating (111) layers, 2.1 Å apart.", "This is the lowest state found from ten collinear starts. The list's distances and energies, per Co, are from rougher runs with fewer k-points, on the structure relaxed from parallel spins. With the two compared states relaxed and with the full k-points, this state lies 83 meV per Co below parallel spins. The list leaves out further states, from −7.0 up."]}}